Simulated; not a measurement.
{"material": "amorphous Nb₅₁Ge₁₇Ti₁₇La₁₅ oxide", "family": "optical oxide films and glasses", "design": {"base": "Nb", "second": "La", "second_percent": 15, "third": "Ge", "third_percent": 17, "fourth": "Ti", "fourth_percent": 17}, "nominal_atomic_percent": {"Ge": 5.35, "La": 4.72, "Nb": 16.04, "O": 68.55, "Ti": 5.35}, "method": "One cell of this glass, which learned potentials quenched from the melt and DFT then relaxed. One cell's values scatter about the glass's. Springs kept the hot anions from pairing. So fast a quench leaves more disorder than a real glass has, and the composition may really crystallise or unmix. VASP then calculated the cells in r²SCAN+rVV10 at one k-point, without spin. A cell counts as relaxed if no force is over 0.15 eV/Å. A learned potential proposes how the ions follow a strain or a field, and directions in which it slides are pinned. That can leave one cell's modulus a fifth too high. The moduli are Voigt's averages, an upper bound. Neighbours are counted within 1.32 times the cation's usual distance to its three nearest anions, and their means are over the cations. The mean bond length averages each kind of bond's median. The formation energy is from the elements' crystals and molecules, whose runs had their own cutoff and k-meshes, with no correction. The electrons' responses are plain r²SCAN's. The spectrum is of independent electrons on a finer mesh, with the empty bands raised by HSE06's shift. Tauc's line is fitted where α is 30,000 to 200,000 per cm, and no gap is given where it ends well below the cells' lowest transitions. The index is at 633 nm, from ε∞ in a finite field, with that spectrum's dispersion.", "check_against_measurements": {"summary": "Against measurements on dense films and bulk glasses of oxides and oxynitrides, this method's mean error, and its root-mean-square error in a change, were: density 1% low and 5% (45 cases); Young's modulus 18% low and 21% (29 cases); index 1% high and 3% (34 cases); dielectric constant κ 3% low and 37% (76 cases); Tauc gap 13% low and 23% (31 cases, and 1 with no value). Over amorphous materials of all sorts, they were 1% high and 2% for 50 bond lengths, and 1% high and 13% for 53 coordination numbers. No formation energy or thermal conductivity was compared.", "properties": {"density": {"bar": "met", "least_change_taken_as_resolved": "12%"}, "Young's modulus": {"bar": "missed, with an error in a change of 21% (23% among films), against a bar of 11% and 64% for predicting no change", "least_change_taken_as_resolved": "26%"}, "refractive index": {"bar": "missed, with an error in a change of 4.1% among films, against a bar of 3.5% and 19% for predicting no change", "least_change_taken_as_resolved": "7%"}, "dielectric constant κ": {"bar": "missed, with an error in a change of 37% (45% among films), against a bar of 15% and 90% for predicting no change", "least_change_taken_as_resolved": "57%"}, "Tauc gap": {"bar": "missed, with an error in a change of 23%, against a bar of 9% and 39% for predicting no change", "least_change_taken_as_resolved": "26%"}, "mean bond length": {"bar": "missed, with an error in a change of 2.7% among films, against a bar of 2% and 22% for predicting no change", "least_change_taken_as_resolved": "4%"}, "mean coordination number": {"bar": "missed, with an error in a change of 13% (15% among films), against a bar of 10% and 69% for predicting no change", "least_change_taken_as_resolved": "17%"}}}, "atoms_in_the_cell": {"Ge": 6, "La": 4, "Nb": 16, "O": 70, "Ti": 6}, "density_g_per_cm3": 4.626, "youngs_modulus_gpa": 76.976, "mean_coordination": 5.656, "mean_bond_length_angstrom": 2.04, "formation_energy_ev_per_atom": -2.839, "static_dielectric_constant": 19.238, "refractive_index": 2.126, "tauc_gap_ev": 4.219, "bulk_modulus_gpa": 66.473, "shear_modulus_gpa": 29.448, "electronic_dielectric_constant": 4.314, "hse06_gap_between_levels_at_gamma_ev": 4.313, "failures": [], "structure_from_the_learned_potential": {"cubic_cell_side_angstrom": 11.169, "positions_angstrom": {"Ge": [[1.663, 8.74, 6.412], [3.013, 0.339, 5.816], [0.966, 5.735, 9.471], [10.414, 6.082, 0.694], [5.989, 7.927, 9.67], [6.678, 4.608, 9.646]], "La": [[5.777, 4.786, 5.9], [5.937, 1.609, 0.287], [10.627, 0.012, 4.363], [8.546, 1.894, 8.293]], "Nb": [[4.256, 2.428, 8.62], [7.708, 4.295, 2.004], [0.357, 7.412, 4.196], [3.226, 7.529, 1.884], [2.387, 3.838, 1.622], [6.283, 7.405, 2.703], [8.144, 2.675, 4.545], [2.695, 5.284, 6.39], [9.727, 8.699, 2.092], [8.321, 7.257, 5.504], [2.762, 8.86, 9.707], [1.248, 2.667, 7.352], [8.827, 6.231, 8.287], [5.427, 10.493, 7.764], [3.251, 0.516, 2.53], [9.454, 0.81, 0.563]], "O": [[8.87, 10.035, 3.104], [0.111, 8.887, 5.611], [10.777, 2.543, 8.007], [4.304, 10.02, 9.272], [6.842, 6.661, 4.493], [5.632, 3.929, 8.398], [9.835, 9.961, 0.587], [3.56, 2.648, 2.336], [7.48, 2.521, 1.954], [6.935, 6.387, 9.576], [1.765, 2.873, 0.239], [6.567, 4.009, 0.077], [6.367, 8.834, 8.219], [10.08, 2.378, 4.95], [1.772, 10.357, 10.224], [7.621, 11.165, 1.086], [8.842, 10.605, 9.36], [0.118, 9.171, 3.047], [6.339, 5.615, 2.107], [4.098, 5.998, 7.206], [6.229, 9.426, 3.483], [9.743, 6.486, 6.676], [8.254, 4.38, 8.847], [8.392, 1.917, 10.607], [5.041, 9.718, 6.103], [1.459, 1.066, 6.176], [5.43, 0.542, 2.324], [3.472, 9.727, 2.707], [5.681, 1.183, 8.977], [8.058, 8.949, 6.014], [8.947, 8.157, 8.662], [7.185, 0.02, 7.327], [1.055, 3.78, 5.808], [4.059, 0.535, 4.448], [4.336, 7.562, 9.896], [6.8, 3.887, 3.942], [3.159, 5.655, 1.522], [2.147, 9.37, 7.892], [10.813, 6.87, 2.206], [9.963, 1.323, 2.193], [1.742, 7.032, 5.966], [3.567, 4.9, 4.884], [7.354, 6.193, 6.95], [9.196, 4.149, 3.436], [0.767, 5.425, 0.062], [2.381, 8.271, 0.47], [7.608, 3.005, 6.27], [3.364, 3.323, 7.071], [9.742, 11.051, 6.795], [7.703, 0.894, 4.237], [7.076, 8.79, 10.758], [0.922, 3.764, 2.813], [1.987, 7.348, 3.344], [9.747, 7.602, 0.088], [4.17, 2.898, 10.335], [11.139, 5.649, 4.583], [9.126, 4.93, 0.849], [1.584, 0.665, 3.197], [2.612, 9.796, 5.322], [1.7, 7.267, 9.22], [7.94, 7.82, 2.041], [1.596, 4.621, 8.296], [4.483, 7.645, 3.841], [11.11, 1.037, 10.769], [2.252, 1.774, 8.899], [3.13, 0.623, 0.648], [5.042, 7.837, 1.344], [4.016, 0.697, 7.207], [10.406, 5.814, 9.212], [9.502, 7.604, 4.092]], "Ti": [[8.803, 9.06, 10.329], [1.729, 1.028, 10.581], [4.512, 9.394, 4.278], [8.593, 9.986, 7.514], [10.994, 3.891, 4.223], [7.05, 11.007, 2.814]]}}, "structure_relaxed_by_dft": {"cubic_cell_side_angstrom": 11.172, "positions_angstrom": {"Ge": [[1.671, 8.746, 6.44], [3.006, 0.317, 5.838], [0.974, 5.754, 9.455], [10.431, 6.077, 0.691], [5.964, 7.918, 9.67], [6.68, 4.6, 9.654]], "La": [[5.764, 4.772, 5.882], [5.921, 1.591, 0.301], [10.639, 0.004, 4.369], [8.541, 1.892, 8.277]], "Nb": [[4.257, 2.426, 8.62], [7.716, 4.301, 1.982], [0.361, 7.42, 4.221], [3.225, 7.552, 1.889], [2.407, 3.866, 1.609], [6.285, 7.401, 2.694], [8.159, 2.678, 4.497], [2.68, 5.284, 6.368], [9.729, 8.692, 2.099], [8.315, 7.254, 5.515], [2.769, 8.869, 9.728], [1.248, 2.66, 7.352], [8.821, 6.219, 8.295], [5.421, 10.481, 7.795], [3.261, 0.537, 2.555], [9.444, 0.818, 0.566]], "O": [[8.863, 10.031, 3.117], [0.102, 8.895, 5.654], [10.77, 2.545, 7.99], [4.348, 10.018, 9.342], [6.84, 6.676, 4.484], [5.649, 3.91, 8.391], [9.8, 9.969, 0.598], [3.562, 2.668, 2.337], [7.493, 2.514, 1.991], [6.932, 6.381, 9.581], [1.778, 2.899, 0.223], [6.575, 3.986, 0.084], [6.338, 8.791, 8.19], [10.086, 2.379, 4.918], [1.799, 10.395, 10.206], [7.611, 11.168, 1.089], [8.852, 10.595, 9.367], [0.113, 9.177, 3.058], [6.335, 5.624, 2.079], [4.093, 5.975, 7.197], [6.226, 9.415, 3.477], [9.743, 6.475, 6.674], [8.259, 4.365, 8.856], [8.377, 1.903, 10.598], [5.02, 9.725, 6.109], [1.445, 1.049, 6.189], [5.43, 0.531, 2.341], [3.487, 9.736, 2.717], [5.675, 1.16, 8.997], [8.051, 8.952, 6.024], [8.936, 8.15, 8.67], [7.175, 0.002, 7.358], [1.076, 3.765, 5.794], [4.046, 0.575, 4.468], [4.307, 7.53, 9.89], [6.839, 3.952, 3.926], [3.177, 5.681, 1.526], [2.261, 9.403, 7.878], [10.813, 6.864, 2.214], [9.944, 1.321, 2.206], [1.742, 7.04, 5.974], [3.555, 4.885, 4.862], [7.358, 6.173, 6.945], [9.22, 4.167, 3.411], [0.801, 5.451, 0.053], [2.368, 8.278, 0.462], [7.624, 2.997, 6.227], [3.377, 3.308, 7.065], [9.725, 11.074, 6.793], [7.69, 0.891, 4.247], [7.055, 8.792, 10.758], [0.943, 3.799, 2.796], [1.985, 7.387, 3.357], [9.767, 7.61, 0.088], [4.171, 2.904, 10.336], [11.151, 5.65, 4.603], [9.141, 4.915, 0.818], [1.584, 0.662, 3.21], [2.594, 9.794, 5.308], [1.649, 7.319, 9.181], [7.963, 7.802, 2.054], [1.599, 4.626, 8.282], [4.483, 7.63, 3.835], [11.111, 1.03, 10.793], [2.245, 1.793, 8.9], [3.137, 0.65, 0.664], [5.037, 7.864, 1.341], [4.01, 0.685, 7.233], [10.409, 5.809, 9.213], [9.518, 7.612, 4.115]], "Ti": [[8.789, 9.051, 10.342], [1.733, 1.054, 10.598], [4.514, 9.38, 4.292], [8.6, 9.986, 7.52], [11.013, 3.898, 4.208], [7.068, 10.998, 2.824]]}}, "run_times": ["melt and quench on the learned potential PET-MAD-S 1.6 (with VASP's single points, to correct its pressure), 6 runs (98 to 102 atoms): 7,006 to 8,616 s each on 4 vCPUs (AMD EPYC).", "r²SCAN+rVV10 relaxation in VASP, 6 runs (98 to 102 atoms): 1,007 to 3,006 s each on 16 vCPUs (AMD EPYC, Intel Xeon).", "r²SCAN response to a field in VASP, 4 runs (101 to 102 atoms): 3,167 to 5,546 s each on 16 vCPUs (AMD EPYC, Intel Xeon).", "r²SCAN response to a field in VASP (again, by damped steps, as the Born charges had missed their sum rule), 2 runs (102 atoms): 7,153 to 9,262 s each on 16 vCPUs (AMD EPYC).", "r²SCAN+rVV10 force constants in VASP, 4 runs (101 to 102 atoms): 1,703 to 2,296 s each on 16 vCPUs (AMD EPYC, Intel Xeon).", "r²SCAN+rVV10 elastic constants in VASP, 6 runs (98 to 102 atoms): 2,196 to 3,712 s each on 16 vCPUs (AMD EPYC).", "HSE06 levels in VASP, 4 runs (101 to 102 atoms): 444 to 575 s each on 16 vCPUs (AMD EPYC, Intel Xeon).", "r²SCAN optical spectrum in VASP, 4 runs (101 to 102 atoms): 1,135 to 1,764 s each on 16 vCPUs (AMD EPYC, Intel Xeon)."]}